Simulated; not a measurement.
{"formula": "Se2S", "space_group": "P1", "property": "orbital make-up of the electronic states", "method": {"name": "r²SCAN+rVV10, with Löwdin's projections of the states", "program": "our DFT code", "known_error": "In our tests on 61 crystals, our DFT code and VASP agreed within 0.05 eV on a centre and 1 point on a share nine times in ten, but another choice of orbitals often changes a share by 10 to 60% of itself, and typically moves a centre by 0.1 eV, or by 0.3 for an early metal's d and 0.7 for a metal's p."}, "notes": ["Our DFT code projects the states on free atoms' orbitals, made orthogonal by Löwdin's method, and our own script averages over energy, so counts and shares are approximate.", "A shell's centre is the mean energy of the middle 80% of its filled states, over all its element's atoms, and its marks are the means around their 10% and 90% points. Its count includes its share of the bonds, so a formally empty shell has one too.", "Energies are from the valence-band top, and states are counted down to −17 eV. A shell may have gaps between its marks, so its centre is a mean and needn't be a level. Weight in a distant band can pull a mark far out, and the centre too.", "The shares of the highest filled and the lowest empty state are means over any states that are degenerate with them. Those within 0.3 eV can differ, since a flatter band nearby can outweigh that state.", "The rest of the states lies in shells that aren't named, such as most elements' outer s, or in no orbital, as between the atoms.", "These states are calculated without spin–orbit coupling, which would split Se 4p.", "The remaining notes are on the crystal's structure and ground state.", "The gap in r²SCAN+rVV10 is typically 20 to 30% too narrow, by our tests."], "caution": "The crystal's structure or ground state is in some doubt; see the notes after the results.", "values": {"filled_shells": {"Se 4p": {"electrons_per_atom": 4.0, "centre_eV": -3.1, "lower_mark_eV": -7.9, "upper_mark_eV": -0.6}, "S 3p": {"electrons_per_atom": 4.2, "centre_eV": -3.47, "lower_mark_eV": -8.1, "upper_mark_eV": -0.8}}, "shares_within_0.3_eV_of_the_valence_band_top_percent": {"Se 4p": 63, "S 3p": 33, "the rest": 4}, "shares_within_0.3_eV_of_the_conduction_band_bottom_percent": {"Se 4p": 63, "S 3p": 20, "the rest": 17}, "shares_of_the_highest_filled_state_percent": {"Se 4p": 61, "S 3p": 34, "the rest": 4}, "shares_of_the_lowest_empty_state_percent": {"Se 4p": 78, "S 3p": 8, "the rest": 15}}, "structure": {"cell": {"a": 4.681, "b": 4.646, "c": 8.367, "alpha": 86.82, "beta": 70.66, "gamma": 85.27}, "sites": [["Se", "1a", 0, 0, 0], ["Se", "1a", -0.0009, 0.3594, 0.3966], ["Se", "1a", 0.3167, 1.0237, 0.4926], ["Se", "1a", 0.7984, 0.6817, 0.8636], ["S", "1a", 0.6353, 0.3498, 0.0663], ["S", "1a", 0.5599, 0.3081, 0.5997]], "relaxed_in": "r²SCAN+rVV10", "starting_structure": "a calculated one from the Alexandria database"}, "ground_state": {"method": "r²SCAN+rVV10", "program": "our DFT code", "energy_above_hull_meV_per_atom": 56, "magnetic_order": "none"}, "notes_on_the_results": {"notes": ["The remaining notes are on the crystal's structure and ground state.", "The crystal's relaxation moved far from the starting structure.", "Another structure of this formula, one built by analogy with a form of TeSe₂, in space group C2, lies 20 meV per atom below the crystal."]}, "run_times": {"this_property": ["Our DFT code, r²SCAN+rVV10 single point with density of states (6 atoms, 144 k-points, 1,008-point k-mesh for the density of states): 39 s on 16 vCPUs (AMD EPYC)."]}}